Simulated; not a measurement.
{"formula": "Tm3Co4Ge13", "space_group": "Pm-3n", "property": "relaxed structure and formation energy", "method": {"name": "r²SCAN", "program": "our DFT code", "known_error": "On compounds of trivalent lanthanides with 4f in the core in our tests, it missed measured volumes by 1.5% and five formation enthalpies by 0.1 eV per atom on average. Its competing phases and elements may have used any of our builds. Put on one zero, their energies agreed within 0.13 meV per atom in nine of ten, but about one magnetic run in fifty ended in another state."}, "notes": ["A learned potential took the relaxation's first steps, and DFT finished it. No distortion of lower symmetry was looked for, except any that an order of spins or orbitals brings, so the crystal may be unstable against one.", "The hull is built from a list of measured and predicted phases of these elements, in the same method. Most of those were relaxed by a learned potential and then loosely by DFT, which in a few left the potential's cell as it was.", "The states at the Fermi level are averaged over about 0.1 eV.", "A label such as Ge1 counts that element's sites, in the structure's order.", "The formation energy is relative to hcp Tm (taken without spin, though weak 5d moments would lower that metal by about 25 meV per atom in r²SCAN with 4f frozen), ferromagnetic fcc Co (lower in r²SCAN than its usual form) and diamond Ge.", "Our list of phases has no other structure of this formula, so none was compared.", "Tm is calculated as trivalent, with its 4f electrons held in the core, so their moment and levels are left out. Its PAW file is pslibrary's, regenerated with an added f projector that was set by agreement with VASP.", "Holding 4f in the core leaves false steps in formation energy from one lanthanide to the next. The energy above the hull mostly cancels these steps. r²SCAN puts the magnetic metals Cr, Fe and Co too low in energy beside many of their compounds, so one that has been made can seem unstable, most of all where that element is among its competing phases. In our tests, the formation energies of CoSb, Co₂P, Zr₂Co, HfCo₂, FeGe, FeSi and Cr₃Si lay about 0.1 to 0.2 eV per atom above measured ones, but those of Pt's alloys with Cr or Fe (CrPt₃, FePt, FePt₃ and Fe₃Pt) lay about as far below. A frozen 4f shell overstates the lanthanides' contraction."], "values": {"formation_energy_eV_per_atom": -0.315, "energy_above_hull_meV_per_atom": 66, "band_gap_eV": 0.0, "states_at_fermi_level_per_eV_per_atom": 0.29, "unenhanced_sommerfeld_coefficient_mJ_per_K2_per_mol_of_atoms": 0.69, "density_g_per_cm3": 8.59, "volume_Å3_per_atom": 16.3, "magnetic_order_without_4f_moments": "none", "dimensions_of_bonding": 3, "is_polar": false, "nearest_neighbours_Å": {"Co–Ge": 2.37, "Ge–Ge": 2.66, "Tm–Ge": 3.04}, "neighbours": {"Tm": "12 Ge (4 at 3.04 and 8 at 3.06 Å) and 4 Co at 3.07 Å", "Co": "6 Ge at 2.37 Å and 3 Tm at 3.07 Å", "Ge1": "12 Ge at 2.96 Å [icosahedron]", "Ge2": "2 Co at 2.37 Å (132° apart), 4 Ge (1 at 2.66, 2 at 2.93 and 1 at 2.96 Å) and 3 Tm (1 at 3.04 and 2 at 3.06 Å)"}, "lowest_mixture_of_other_formulas": [{"formula": "Ge", "share_of_atoms": 0.35}, {"formula": "TmCo2Ge2", "space_group": "I4/mmm", "share_of_atoms": 0.333, "formation_energy_eV_per_atom": -0.544, "structure_is_from": "the Materials Project"}, {"formula": "Tm5Co4Ge10", "space_group": "P4/mbm", "share_of_atoms": 0.317, "formation_energy_eV_per_atom": -0.63, "structure_is_from": "the Materials Project"}], "energy_above_that_mixture_meV_per_atom": 66}, "structure": {"cell": {"a": 8.671}, "sites": [["Tm", "6c", 0.25, 0, 0.5], ["Co", "8e", 0.25, 0.25, 0.25], ["Ge", "2a", 0, 0, 0], ["Ge", "24k", 0, 0.1531, 0.3046]], "relaxed_in": "r²SCAN", "before_relaxation": {"source": "a calculated one from the Materials Project", "space_group": "Pm-3n", "cell": {"a": 8.752}, "sites": [["Tm", "6c", 0.25, 0, 0.5], ["Co", "8e", 0.25, 0.25, 0.25], ["Ge", "2a", 0, 0, 0], ["Ge", "24k", 0, 0.1534, 0.3057]]}}, "notes_on_the_results": {"notes": ["The relaxed crystal is itself among the listed phases, one from the Materials Project, and the Materials Project or the COD lists a sample in its space group.", "No lower state came from starting with parallel spins."]}, "run_times": {"relaxation_and_ground_state": ["The learned potential PET-OMat, first guess at the structure, which DFT may not use (40 atoms): 11 s on 4 vCPUs (AMD EPYC).", "Our DFT code, r²SCAN single point, 2 runs (40 atoms): 46 s (54 k-points, light settings) and 63 s (3×3×3 k-mesh, spin-polarised) on 4 vCPUs (Intel Xeon).", "Our DFT code, r²SCAN single point, 2 runs (40 atoms, 54 k-points, spin-polarised, light settings): 27 to 30 s each on 16 vCPUs (Intel Xeon).", "Our DFT code, r²SCAN relaxation, 2 runs (40 atoms): 31 s (54 k-points, 6 steps) and 34 s (128 k-points, 3 steps) on 16 vCPUs (Intel Xeon).", "Our DFT code, r²SCAN single point with band energies (40 atoms, 5×5×5 k-mesh, bands at 36 k-points): 18 s on 16 vCPUs (AMD EPYC).", "Together these used 45 vCPU-minutes."]}}